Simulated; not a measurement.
{"formula": "ScMoO4", "space_group": "Pbcn", "property": "a calculation that gave no result", "of": {"calculation": "magnetocrystalline anisotropy", "settings": {"functional": "r2SCAN", "self-consistent": false}}, "method": {"name": "magnetocrystalline anisotropy, for the crystal as relaxed in r²SCAN+U (U = 2.7 eV on Mo)", "program": "dft"}, "notes": ["The remaining notes are on the crystal's structure and ground state.", "The gap in r²SCAN+U may be too narrow, but a U on Mo or W can also open a gap in a crystal that is really a metal.", "r²SCAN+U can choose the wrong magnetic order, or give one to a crystal that really has none.", "A U can give moments to a compound with one d electron that really has none, as it does the metal SrVO₃, and VO₂, whose ions really pair."], "structure": {"cell": {"a": 4.747, "b": 5.75, "c": 10.144}, "sites": [["Sc", "4a", 0, 0, 0], ["Mo", "4c", 0, 0.3385, 0.25], ["O", "8d", 0.2041, 0.281, 0.0925], ["O", "8d", 0.2389, 0.0553, 0.3263]], "relaxed_in": "r²SCAN+U (U = 2.7 eV on Mo)", "starting_structure": "a calculated one from the Alexandria database"}, "ground_state": {"method": "r²SCAN+U", "program": "dft", "energy_above_hull_meV_per_atom": 37, "magnetic_order": "antiferromagnetic"}, "notes_on_the_results": {"notes": ["The anisotropy is not settled, since the spins' response to spin–orbit coupling could not be solved in second variation. Self-consistent runs, which don't need that response, weren't made."]}, "run_times": {"this_calculation": ["r²SCAN single point with force-theorem magnetic anisotropy, stopped by an error (24 atoms, 32 k-points, spin-polarised): 48 s on 16 vCPUs (AMD EPYC).", "r²SCAN single point, 2 runs (24 atoms, spin-polarised): 65 s (32 k-points) and 92 s (64 k-points) on 4 vCPUs (AMD EPYC).", "pymatgen, Ewald sums of magnetic dipoles: 1 s on 4 vCPUs (Intel Xeon).", "Together these used 23 vCPU-minutes."]}}